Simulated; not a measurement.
{"formula": "LaAu2In3", "space_group": "C2/m", "property": "electric field gradients and quadrupole couplings", "method": {"name": "r²SCAN", "program": "dft", "known_error": "These runs use's own PAW data, which differ from the ground state's."}, "notes": ["The gradients are for atoms at rest. Vzz is the tensor's principal value of largest size. A coupling is the size of eQVzz/h, for the isotope's tabulated quadrupole moment Q (Stone, IAEA, INDC(NDS)-0833, 2021). A site's number counts its element's sites in the structure's order.", "Spin–orbit coupling is left out, which can move the gradients at and beside Au and In. In our tests it moved some heavy elements' by next to nothing, and Bi's in Bi₂Se₃ by over half."], "caution": "Some of these results are doubtful; see the notes after them.", "values": {"sites": {"La": {"Vzz_1e21_V_per_m2": 10.5, "asymmetry": 0.47, "isotope": "139La", "quadrupole_coupling_size_MHz": 52.3, "highest_NQR_line_MHz": 10.9}, "Au1": {"Vzz_1e21_V_per_m2": -14.1, "asymmetry": 0.86, "Vzz_axis": "along b", "isotope": "197Au", "quadrupole_coupling_size_MHz": 186, "highest_NQR_line_MHz": 104}, "Au2": {"Vzz_1e21_V_per_m2": -11.3, "asymmetry": 0.24, "Vzz_axis": "towards a neighbouring Au", "isotope": "197Au", "quadrupole_coupling_size_MHz": 149, "highest_NQR_line_MHz": 75.3}, "In1": {"Vzz_1e21_V_per_m2": -18.5, "asymmetry": 0.75, "isotope": "115In", "quadrupole_coupling_size_MHz": 345, "highest_NQR_line_MHz": 54.8}, "In2": {"Vzz_1e21_V_per_m2": -8.55, "asymmetry": 0.75, "isotope": "115In", "quadrupole_coupling_size_MHz": 160, "highest_NQR_line_MHz": 25.3}, "In3": {"Vzz_1e21_V_per_m2": 17.9, "asymmetry": 0.53, "isotope": "115In", "quadrupole_coupling_size_MHz": 334, "highest_NQR_line_MHz": 54.4}}}, "structure": {"cell": {"a": 17.308, "b": 4.516, "c": 8.645, "beta": 120.75}, "sites": [["La", "4i", 0.1304, 0, 0.1502], ["Au", "4i", 0.2064, 0, 0.7097], ["Au", "4i", 0.4952, 0, 0.1542], ["In", "4i", 0.0191, 0, 0.6754], ["In", "4i", 0.3243, 0, 0.1154], ["In", "4i", 0.3422, 0, 0.5189]], "relaxed_in": "r²SCAN", "starting_structure": "a calculated one from the Alexandria database"}, "ground_state": {"method": "r²SCAN", "program": "dft", "energy_above_hull_meV_per_atom": 31, "magnetic_order": "none"}, "notes_on_the_results": {"notes": ["At Au2, a coarser mesh of k-points changes the gradient by 5%.", "By Löwdin's projections in the DFT code, Au1's d orbitals hold 9.61 electrons, and dxy + dx²−y² − (dxz + dyz)/2 − dz² is +0.04, with z along the axis of Vzz; Au2's d orbitals hold 9.57 electrons, and dxy + dx²−y² − (dxz + dyz)/2 − dz² is −0.04, with z along the axis of Vzz. These counts move charge from anions to cations, so they compare only between sites with like neighbours, and to about 0.03 electron. A positive imbalance makes Vzz more positive, but uneven p orbitals, which aren't counted, often outweigh it.", "The gradient at Au1 and Au2 is less sure than the known error says. Those of linear gold(I) were 11 to 38% too small, and those of square-planar gold(III) up to 1.9 mm/s off, most of all where the measured one is near zero.", "At La, In1, In2 and In3, a coarser mesh of k-points may change the gradient by up to a quarter, or by 0.04 × 10²¹ V/m² where it is small.", "Where the asymmetry is near 1, Vzz's sign and axis say little."]}, "run_times": {"this_property": ["r²SCAN single point with electric field gradients (12 atoms, 768 k-points): 69 s on 16 vCPUs (Intel Xeon).", "r²SCAN single point with electric field gradients on a coarser k-mesh as a check (12 atoms, 324 k-points): 2.6 min on 4 vCPUs (Intel Xeon).", "r²SCAN single point (12 atoms, 324 k-points): 25 s on 16 vCPUs (AMD EPYC).", "Together these used 35 vCPU-minutes."]}}